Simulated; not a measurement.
{"formula": "TlNpSnBr6", "space_group": "P-31c", "property": "electric field gradients and quadrupole couplings", "method": {"name": "r²SCAN+U (U = 1 eV on Np)", "program": "dft", "known_error": "In our tests on 74 crystals, none a known magnet or with a U, 83 quadrupole couplings lay typically 10% from the measured ones, but small ones can be far off, and in four salts with nearly degenerate d orbitals Fe's Mössbauer splittings were mostly 1.6 to 3 times too large."}, "notes": ["The gradients are for atoms at rest. Vzz is the tensor's principal value of largest size. A coupling is the size of eQVzz/h, for the isotope's tabulated quadrupole moment Q (Stone, IAEA, INDC(NDS)-0833, 2021).", "Spin–orbit coupling is left out, which can move the gradients at and beside Tl, Np and Sn. In our tests it moved some heavy elements' by next to nothing, and Bi's in Bi₂Se₃ by over half.", "We haven't compared a gradient at Tl with measurement, so the known error doesn't cover it.", "The gradients are those of the magnetic state, whose order, uneven filling of the orbitals or slight distortion can give a site a gradient or an asymmetry that the structure's symmetry forbids. Where it makes a site's atoms differ, the largest is given. An NQR line leaves out the hyperfine field of that order, which would split it.", "The remaining notes are on the crystal's structure and ground state.", "The ground state's moments on neptunium are the spins alone, without the orbital moments that spin–orbit coupling brings. The real moments on neptunium, and their order, may be quite different, or they may vanish.", "With spin–orbit coupling a gap in r²SCAN+U is usually too narrow, so it needn't be nearer the real one than the gap without.", "r²SCAN+U can choose the wrong magnetic order, or give one to a crystal that really has none."], "caution": "The crystal's structure or ground state is in some doubt; see the notes after the results.", "values": {"sites": {"Tl": {"Vzz_1e21_V_per_m2": 0.7, "asymmetry": 0.0}, "Np": {"Vzz_1e21_V_per_m2": null}, "Sn": {"Vzz_1e21_V_per_m2": 0.175, "asymmetry": 0.0}, "Br": {"Vzz_1e21_V_per_m2": -12.1, "asymmetry": 0.63, "Vzz_axis": "at 81° to its shortest bond (to Np)", "isotope": "79Br", "quadrupole_coupling_size_MHz": 90.3, "highest_NQR_line_MHz": 48.1}}}, "structure": {"cell": {"a": 7.613, "c": 14.094}, "sites": [["Tl", "2b", 0, 0, 0], ["Np", "2c", "1/3", "2/3", 0.25], ["Sn", "2d", "2/3", "1/3", 0.25], ["Br", "12i", 0.0072, 0.3698, 0.1306]], "relaxed_in": "r²SCAN+U (U = 1 eV on Np)", "starting_structure": "a calculated one from the Alexandria database"}, "ground_state": {"method": "r²SCAN+U", "program": "dft", "energy_above_hull_meV_per_atom": 36, "magnetic_order": "ferromagnetic", "kind_of_order_is_decided_in_this_method": false}, "notes_on_the_results": {"notes": ["In 10²¹ V/m², Vzz comes out as −3.25 (asymmetry 0.00) at Np. That isn't given as a value, since the f shell may be partly filled, and this calculation can't be relied on for which of its orbitals are filled.", "By Löwdin's projections, Br's p orbital along the axis of Vzz holds 1.88 electrons, and the two across it 1.74 each on average. These counts move charge from anions to cations, so they compare only between sites with like neighbours, and to about 0.03 electron. In our tests an imbalance of under 0.2 electron followed the gradient poorly.", "The remaining notes are on the crystal's structure and ground state.", "The magnetic order is undecided, since the lowest states are too close to rank with confidence. The spins lie 7.6 Å or more apart and hardly couple, so they would be paramagnetic at all but the lowest temperatures.", "The gap depends on the order: in r²SCAN+U and on the same k-points, another state, with opposed spins and no net moment, has a gap that is 0.09 eV wider.", "The electrons with a U may settle in several states, and this is the lowest that a search found in this cell."]}, "run_times": {"this_property": ["r²SCAN+U single point with electric field gradients (18 atoms, 75 k-points, spin-polarised): 38 s on 16 vCPUs (Intel Xeon).", "r²SCAN+U single point (18 atoms, 75 k-points, spin-polarised): 35 s on 16 vCPUs (AMD EPYC).", "Together these used 19 vCPU-minutes."]}}